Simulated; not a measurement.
{"formula": "Al2RhBr8", "space_group": "C2/m", "property": "Bader charges", "method": {"name": "r²SCAN+rVV10, with Bader's analysis of the density", "program": "our DFT code", "known_error": "In our tests on over 100 crystals, our DFT code's and VASP's mean charges of an element differed by 0.01 e in the median, and by about 0.3 e at most, in perchlorates, where our DFT code's match a calculation with all the electrons."}, "notes": ["Sites are numbered by element in the order of the structure's list, and are given only where an element's atoms differ by 0.05 e or more.", "A Bader charge is not an oxidation state: in a salt it's usually smaller, and in an alloy it also counts how the atoms share the space.", "Our own script averages the atoms' charges, and gives any maximum of the density on a bond between two like atoms of a non-metal or metalloid to those atoms.", "The remaining notes are on the crystal's structure and ground state.", "Without a U, the gap in r²SCAN+rVV10 of a compound with moments on an open d shell can be several times too narrow.", "r²SCAN+rVV10 can choose the wrong magnetic order, or give one to a crystal that really has none."], "caution": "The crystal's structure or ground state is in some doubt; see the notes after the results.", "structure": {"cell": {"a": 13.258, "b": 7.924, "c": 6.256, "beta": 89.26}, "sites": [["Al", "4i", 0.1779, 0, 0.617], ["Rh", "2a", 0, 0, 0], ["Br", "4i", 0.1769, 0, 0.2501], ["Br", "4i", 0.3398, 0, 0.7262], ["Br", "8j", 0.0808, 0.2212, 0.7658]], "relaxed_in": "r²SCAN+rVV10", "starting_structure": "a calculated one from the Alexandria database"}, "values": {"mean_charges_e": {"Al": 2.35, "Rh": 0.63, "Br": -0.67}, "charges_of_unlike_sites_e": {"Br1": -0.72, "Br2": -0.77, "Br3": -0.59}, "mean_basin_volumes_Å3": {"Al": 5.4, "Rh": 16.7, "Br": 37.4}}, "ground_state": {"method": "r²SCAN+rVV10", "program": "our DFT code", "energy_above_hull_meV_per_atom": 61, "magnetic_order": "antiferromagnetic", "kind_of_order_is_decided_in_this_method": false}, "notes_on_the_results": {"notes": ["The remaining notes are on the crystal's structure and ground state.", "The crystal's relaxation moved far from the starting structure.", "The magnetic order is undecided, since the lowest states are too close to rank with confidence.", "The gap depends on the order: in r²SCAN+rVV10 and on the same k-points, another state, with a net moment of 1.0 μB per formula unit, has a gap that is 0.08 eV narrower.", "The ground state leaves out spin–orbit coupling, which is strong on Rh, and can change or remove the moments, and with them the order and any gap."]}, "run_times": {"this_property": ["Our DFT code, r²SCAN+rVV10 single point with Bader charges (22 atoms, 72 k-points, spin-polarised): 95 s on 16 vCPUs (Intel Xeon)."]}}